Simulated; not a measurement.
{"formula": "CuSeO3", "space_group": "Pnma", "property": "Bader charges", "method": {"name": "r²SCAN, with Bader's analysis of the density", "program": "our DFT code", "known_error": "In our tests on over 100 crystals, our DFT code's and VASP's mean charges of an element differed by 0.01 e in the median, and by about 0.3 e at most, in perchlorates, where our DFT code's match a calculation with all the electrons."}, "notes": ["A Bader charge is not an oxidation state: in a salt it's usually smaller, and in an alloy it also counts how the atoms share the space.", "Our own script averages the atoms' charges, and gives any maximum of the density on a bond between two like atoms of a non-metal or metalloid to those atoms.", "The remaining notes are on the crystal's structure and ground state.", "A real form can lie above another if it is made at high pressure or temperature. DFT can also misrank two forms, as r²SCAN puts rutile above anatase, and hcp Co above bcc.", "r²SCAN binds monovalent Cu in oxides too weakly against divalent Cu and the metal, by about 0.1 eV for each Cu atom in our test against measurement. So it makes Cu₂O unstable against CuO and Cu, though the real one is stable.", "r²SCAN can choose the wrong magnetic order, or give one to a crystal that really has none."], "caution": "The crystal's structure or ground state is in some doubt; see the notes after the results.", "structure": {"cell": {"a": 6.073, "b": 7.24, "c": 5.356}, "sites": [["Cu", "4a", 0, 0, 0], ["Se", "4c", 0.0453, 0.25, 0.4937], ["O", "4c", 0.068, 0.25, 0.1664], ["O", "8d", 0.2056, 0.0685, 0.5846]], "relaxed_in": "r²SCAN", "starting_structure": "a calculated one from the Materials Project"}, "values": {"mean_charges_e": {"Cu": 1.24, "Se": 2.09, "O": -1.11}, "mean_basin_volumes_Å3": {"Cu": 10.0, "Se": 12.6, "O": 12.1}}, "ground_state": {"method": "r²SCAN", "program": "our DFT code", "energy_above_hull_meV_per_atom": 16, "magnetic_order": "ferromagnetic"}, "notes_on_the_results": {"notes": ["The remaining notes are on the crystal's structure and ground state.", "The crystal lies 16 meV per atom above another structure of this formula, one from the Materials Project in space group Pbca.", "Without a U, the gap in r²SCAN of a compound with moments on an open d shell can be several times too narrow."]}, "run_times": {"this_property": ["Our DFT code, r²SCAN single point with Bader charges (20 atoms, 256 k-points, spin-polarised): 36 s on 16 vCPUs (AMD EPYC)."]}}